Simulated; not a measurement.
{"formula": "CaHAsO4·2H2O", "space_group": "Cc", "property": "infrared spectrum", "method": {"name": "r²SCAN+rVV10, from the harmonic vibrations at Γ and the Born charges, with the response to a field in r²SCAN", "program": "dft", "known_error": "In our tests of r²SCAN on 200 measured infrared and Raman lines of 41 crystals, half of the frequencies were within 1.6% and nine in ten within 7%, soft ones worst, but no intensity was compared with a measurement."}, "notes": ["By symmetry, the optical modes are 37A′ + 38A″, seen in both Raman and infrared spectra.", "Only a few kinds of bond are examined in naming a mode's motion, so it may also stretch others.", "The lines are at their harmonic, transverse frequencies. Stability away from Γ wasn't calculated. Intensities are areas, averaged over directions and for a mole of the formula as it's written. A relative one has the largest as 100. Brackets give the direction of the field that is absorbed. Only the main shares of the kinetic energy are given.", "Harmonic stretches of bonds to H lie several per cent above the real ones.", "The remaining notes are on the crystal's structure and ground state.", "The gap in r²SCAN+rVV10 is typically 20 to 30% too narrow, by our tests."], "caution": "Some of these results are doubtful; see the notes after them.", "structure": {"cell": {"a": 6.506, "b": 15.32, "c": 5.922, "beta": 121.09}, "sites": [["Ca", "4a", 0, 0.1714, 0], ["H", "4a", 0.0929, 0.4337, 0.1073], ["H", "4a", 0.2487, 0.0095, 0.3468], ["H", "4a", 0.2353, 0.085, 0.5176], ["H", "4a", 0.2625, 0.4899, 0.7695], ["H", "4a", 0.2982, 0.3344, 0.9051], ["As", "4a", 0.4806, 0.1753, 0.9844], ["O", "4a", 0.0878, 0.2792, 0.3113], ["O", "4a", 0.2363, 0.374, 0.7485], ["O", "4a", 0.2505, 0.0737, 0.3628], ["O", "4a", 0.2514, 0.4466, 0.2585], ["O", "4a", 0.2633, 0.1012, 0.8289], ["O", "4a", 0.374, 0.2494, 0.109]], "relaxed_in": "r²SCAN+rVV10", "starting_structure": "a measured one from the Crystallography Open Database"}, "values": {"infrared_active_lines": 75, "strongest_line_cm-1": 3002, "its_intensity_km_per_mol": 1411, "total_intensity_km_per_mol": 12094, "highest_polar_longitudinal_frequency_cm-1": 3604, "lines": [{"frequency_cm-1": 87, "symmetry": "A″ (∥ b)", "relative_intensity": 0, "raman_active": true, "kinetic_energy": "O 82%"}, {"frequency_cm-1": 97, "symmetry": "A′ (⊥ b)", "relative_intensity": 2, "raman_active": true, "kinetic_energy": "O 90%", "motion": "shifts H₂O groups"}, {"frequency_cm-1": 103, "symmetry": "A′ (⊥ b)", "relative_intensity": 0, "raman_active": true, "kinetic_energy": "O 89%", "motion": "turns HAsO₄ groups"}, {"frequency_cm-1": 104, "symmetry": "A″ (∥ b)", "relative_intensity": 0, "raman_active": true, "kinetic_energy": "O 55%, As 23%, Ca 18%"}, {"frequency_cm-1": 118, "symmetry": "A″ (∥ b)", "relative_intensity": 0, "raman_active": true, "kinetic_energy": "O 77%", "motion": "shifts H₂O groups"}, {"frequency_cm-1": 120, "symmetry": "A′ (⊥ b)", "relative_intensity": 0, "raman_active": true, "kinetic_energy": "O 51%, As 29%, Ca 17%"}, {"frequency_cm-1": 129, "symmetry": "A″ (∥ b)", "relative_intensity": 0, "raman_active": true, "kinetic_energy": "O 69%, As 24%"}, {"frequency_cm-1": 138, "symmetry": "A′ (⊥ b)", "relative_intensity": 1, "raman_active": true, "kinetic_energy": "O 68%, As 18%", "motion": "shifts H₂O groups"}, {"frequency_cm-1": 142, "symmetry": "A″ (∥ b)", "relative_intensity": 0, "raman_active": true, "kinetic_energy": "O 69%, Ca 20%"}, {"frequency_cm-1": 160, "symmetry": "A′ (⊥ b)", "relative_intensity": 5, "raman_active": true, "kinetic_energy": "O 75%, Ca 19%"}, {"frequency_cm-1": 163, "symmetry": "A″ (∥ b)", "relative_intensity": 0, "raman_active": true, "kinetic_energy": "O 45%, As 27%, Ca 26%"}, {"frequency_cm-1": 181, "symmetry": "A′ (⊥ b)", "relative_intensity": 0, "raman_active": true, "kinetic_energy": "O 59%, Ca 27%"}, {"frequency_cm-1": 185, "symmetry": "A″ (∥ b)", "relative_intensity": 0, "raman_active": true, "kinetic_energy": "O 80%, Ca 17%", "motion": "turns HAsO₄ groups"}, {"frequency_cm-1": 193, "symmetry": "A″ (∥ b)", "relative_intensity": 5, "raman_active": true, "kinetic_energy": "Ca 51%, O 30%, As 17%"}, {"frequency_cm-1": 194, "symmetry": "A′ (⊥ b)", "relative_intensity": 2, "raman_active": true, "kinetic_energy": "O 74%", "motion": "shifts H₂O groups"}, {"frequency_cm-1": 200, "symmetry": "A″ (∥ b)", "relative_intensity": 0, "raman_active": true, "kinetic_energy": "O 80%", "motion": "shifts H₂O groups"}, {"frequency_cm-1": 211, "symmetry": "A′ (⊥ b)", "relative_intensity": 4, "raman_active": true, "kinetic_energy": "Ca 48%, O 40%"}, {"frequency_cm-1": 215, "symmetry": "A″ (∥ b)", "relative_intensity": 0, "raman_active": true, "kinetic_energy": "O 73%, Ca 17%"}, {"frequency_cm-1": 217, "symmetry": "A′ (⊥ b)", "relative_intensity": 5, "raman_active": true, "kinetic_energy": "O 61%, Ca 24%"}, {"frequency_cm-1": 226, "symmetry": "A″ (∥ b)", "relative_intensity": 1, "raman_active": true, "kinetic_energy": "O 50%, Ca 32%"}, {"frequency_cm-1": 247, "symmetry": "A′ (⊥ b)", "relative_intensity": 8, "raman_active": true, "kinetic_energy": "O 70%, Ca 24%"}, {"frequency_cm-1": 264, "symmetry": "A′ (⊥ b)", "relative_intensity": 13, "raman_active": true, "kinetic_energy": "O 71%, Ca 23%"}, {"frequency_cm-1": 264, "symmetry": "A″ (∥ b)", "relative_intensity": 5, "raman_active": true, "kinetic_energy": "O 78%"}, {"frequency_cm-1": 280, "symmetry": "A′ (⊥ b)", "relative_intensity": 0, "raman_active": true, "kinetic_energy": "O 77%", "motion": "shifts H₂O groups"}, {"frequency_cm-1": 289, "symmetry": "A″ (∥ b)", "relative_intensity": 0, "raman_active": true, "kinetic_energy": "O 64%, Ca 24%"}, {"frequency_cm-1": 294, "symmetry": "A′ (⊥ b)", "relative_intensity": 0, "raman_active": true, "kinetic_energy": "O 87%", "motion": "bends HAsO₄ groups"}, {"frequency_cm-1": 317, "symmetry": "A′ (⊥ b)", "relative_intensity": 0, "raman_active": true, "kinetic_energy": "O 82%", "motion": "bends HAsO₄ groups"}, {"frequency_cm-1": 337, "symmetry": "A′ (⊥ b)", "relative_intensity": 7, "raman_active": true, "kinetic_energy": "O 78%", "motion": "bends HAsO₄ groups"}, {"frequency_cm-1": 337, "symmetry": "A″ (∥ b)", "relative_intensity": 0, "raman_active": true, "kinetic_energy": "O 76%, Ca 16%"}, {"frequency_cm-1": 354, "symmetry": "A″ (∥ b)", "relative_intensity": 7, "raman_active": true, "kinetic_energy": "O 82%, As 16%", "motion": "bends HAsO₄ groups"}, {"frequency_cm-1": 368, "symmetry": "A″ (∥ b)", "relative_intensity": 0, "raman_active": true, "kinetic_energy": "O 75%"}, {"frequency_cm-1": 375, "symmetry": "A′ (⊥ b)", "relative_intensity": 16, "raman_active": true, "kinetic_energy": "O 79%", "motion": "bends HAsO₄ groups"}, {"frequency_cm-1": 385, "symmetry": "A′ (⊥ b)", "relative_intensity": 1, "raman_active": true, "kinetic_energy": "O 75%"}, {"frequency_cm-1": 401, "symmetry": "A″ (∥ b)", "relative_intensity": 0, "raman_active": true, "kinetic_energy": "O 85%", "motion": "bends HAsO₄ groups"}, {"frequency_cm-1": 418, "symmetry": "A″ (∥ b)", "relative_intensity": 3, "raman_active": true, "kinetic_energy": "O 89%", "motion": "bends HAsO₄ groups"}, {"frequency_cm-1": 420, "symmetry": "A′ (⊥ b)", "relative_intensity": 7, "raman_active": true, "kinetic_energy": "O 70%, As 21%", "motion": "bends HAsO₄ groups"}, {"frequency_cm-1": 450, "symmetry": "A″ (∥ b)", "relative_intensity": 2, "raman_active": true, "kinetic_energy": "O 83%", "motion": "bends HAsO₄ groups"}, {"frequency_cm-1": 494, "symmetry": "A′ (⊥ b)", "relative_intensity": 27, "raman_active": true, "kinetic_energy": "H 94%", "motion": "turns H₂O groups"}, {"frequency_cm-1": 532, "symmetry": "A″ (∥ b)", "relative_intensity": 0, "raman_active": true, "kinetic_energy": "H 98%", "motion": "turns H₂O groups"}, {"frequency_cm-1": 572, "symmetry": "A′ (⊥ b)", "relative_intensity": 3, "raman_active": true, "kinetic_energy": "H 93%", "motion": "turns H₂O groups"}, {"frequency_cm-1": 588, "symmetry": "A″ (∥ b)", "relative_intensity": 0, "raman_active": true, "kinetic_energy": "H 96%", "motion": "turns H₂O groups"}, {"frequency_cm-1": 626, "symmetry": "A′ (⊥ b)", "relative_intensity": 2, "raman_active": true, "kinetic_energy": "H 94%", "motion": "turns H₂O groups"}, {"frequency_cm-1": 662, "symmetry": "A″ (∥ b)", "relative_intensity": 6, "raman_active": true, "kinetic_energy": "H 82%, O 16%", "motion": "turns H₂O groups"}, {"frequency_cm-1": 690, "symmetry": "A″ (∥ b)", "relative_intensity": 0, "raman_active": true, "kinetic_energy": "H 73%, O 24%", "motion": "turns H₂O groups"}, {"frequency_cm-1": 690, "symmetry": "A′ (⊥ b)", "relative_intensity": 12, "raman_active": true, "kinetic_energy": "O 77%", "motion": "stretches As–O"}, {"frequency_cm-1": 700, "symmetry": "A″ (∥ b)", "relative_intensity": 4, "raman_active": true, "kinetic_energy": "O 53%, H 36%", "motion": "stretches As–O"}, {"frequency_cm-1": 725, "symmetry": "A′ (⊥ b)", "relative_intensity": 10, "raman_active": true, "kinetic_energy": "H 88%", "motion": "turns H₂O groups"}, {"frequency_cm-1": 820, "symmetry": "A′ (⊥ b)", "relative_intensity": 15, "raman_active": true, "kinetic_energy": "O 73%, As 15%", "motion": "stretches As–O"}, {"frequency_cm-1": 827, "symmetry": "A″ (∥ b)", "relative_intensity": 24, "raman_active": true, "kinetic_energy": "O 57%, H 29%", "motion": "stretches As–O antisymmetrically"}, {"frequency_cm-1": 834, "symmetry": "A″ (∥ b)", "relative_intensity": 0, "raman_active": true, "kinetic_energy": "O 61%, H 33%", "motion": "stretches As–O"}, {"frequency_cm-1": 841, "symmetry": "A′ (⊥ b)", "relative_intensity": 7, "raman_active": true, "kinetic_energy": "H 90%", "motion": "turns H₂O groups"}, {"frequency_cm-1": 851, "symmetry": "A″ (∥ b)", "relative_intensity": 3, "raman_active": true, "kinetic_energy": "H 54%, O 40%", "motion": "turns H₂O groups"}, {"frequency_cm-1": 854, "symmetry": "A′ (⊥ b)", "relative_intensity": 10, "raman_active": true, "kinetic_energy": "O 76%, H 16%", "motion": "stretches As–O"}, {"frequency_cm-1": 880, "symmetry": "A′ (⊥ b)", "relative_intensity": 0, "raman_active": true, "kinetic_energy": "H 56%, O 41%"}, {"frequency_cm-1": 887, "symmetry": "A″ (∥ b)", "relative_intensity": 8, "raman_active": true, "kinetic_energy": "O 79%, As 17%", "motion": "stretches As–O antisymmetrically"}, {"frequency_cm-1": 896, "symmetry": "A′ (⊥ b)", "relative_intensity": 12, "raman_active": true, "kinetic_energy": "H 68%, O 26%", "motion": "turns H₂O groups"}, {"frequency_cm-1": 898, "symmetry": "A″ (∥ b)", "relative_intensity": 5, "raman_active": true, "kinetic_energy": "H 83%, O 16%", "motion": "bends HAsO₄ groups"}, {"frequency_cm-1": 906, "symmetry": "A″ (∥ b)", "relative_intensity": 1, "raman_active": true, "kinetic_energy": "H 86%", "motion": "turns H₂O groups"}, {"frequency_cm-1": 907, "symmetry": "A′ (⊥ b)", "relative_intensity": 24, "raman_active": true, "kinetic_energy": "H 50%, O 38%"}, {"frequency_cm-1": 1214, "symmetry": "A″ (∥ b)", "relative_intensity": 9, "raman_active": true, "kinetic_energy": "H 92%", "motion": "bends HAsO₄ groups"}, {"frequency_cm-1": 1229, "symmetry": "A′ (⊥ b)", "relative_intensity": 1, "raman_active": true, "kinetic_energy": "H 91%", "motion": "bends HAsO₄ groups"}, {"frequency_cm-1": 1636, "symmetry": "A′ (⊥ b)", "relative_intensity": 3, "raman_active": true, "kinetic_energy": "H 93%", "motion": "bends H₂O groups"}, {"frequency_cm-1": 1667, "symmetry": "A″ (∥ b)", "relative_intensity": 3, "raman_active": true, "kinetic_energy": "H 94%", "motion": "bends H₂O groups"}, {"frequency_cm-1": 1678, "symmetry": "A′ (⊥ b)", "relative_intensity": 4, "raman_active": true, "kinetic_energy": "H 93%", "motion": "bends H₂O groups"}, {"frequency_cm-1": 1712, "symmetry": "A″ (∥ b)", "relative_intensity": 7, "raman_active": true, "kinetic_energy": "H 94%", "motion": "bends H₂O groups"}, {"frequency_cm-1": 3002, "symmetry": "A′ (⊥ b)", "relative_intensity": 100, "raman_active": true, "kinetic_energy": "H 93%", "motion": "stretches O–H"}, {"frequency_cm-1": 3031, "symmetry": "A″ (∥ b)", "relative_intensity": 89, "raman_active": true, "kinetic_energy": "H 94%", "motion": "stretches O–H"}, {"frequency_cm-1": 3259, "symmetry": "A′ (⊥ b)", "relative_intensity": 31, "raman_active": true, "kinetic_energy": "H 92%", "motion": "stretches O–H antisymmetrically"}, {"frequency_cm-1": 3273, "symmetry": "A″ (∥ b)", "relative_intensity": 39, "raman_active": true, "kinetic_energy": "H 96%", "motion": "stretches O–H symmetrically"}, {"frequency_cm-1": 3312, "symmetry": "A′ (⊥ b)", "relative_intensity": 57, "raman_active": true, "kinetic_energy": "H 96%", "motion": "stretches O–H symmetrically"}, {"frequency_cm-1": 3338, "symmetry": "A″ (∥ b)", "relative_intensity": 80, "raman_active": true, "kinetic_energy": "H 92%", "motion": "stretches O–H antisymmetrically"}, {"frequency_cm-1": 3519, "symmetry": "A′ (⊥ b)", "relative_intensity": 15, "raman_active": true, "kinetic_energy": "H 96%", "motion": "stretches O–H symmetrically"}, {"frequency_cm-1": 3526, "symmetry": "A″ (∥ b)", "relative_intensity": 51, "raman_active": true, "kinetic_energy": "H 96%", "motion": "stretches O–H symmetrically"}, {"frequency_cm-1": 3568, "symmetry": "A′ (⊥ b)", "relative_intensity": 37, "raman_active": true, "kinetic_energy": "H 93%", "motion": "stretches O–H antisymmetrically"}, {"frequency_cm-1": 3575, "symmetry": "A″ (∥ b)", "relative_intensity": 59, "raman_active": true, "kinetic_energy": "H 93%", "motion": "stretches O–H antisymmetrically"}]}, "ground_state": {"method": "r²SCAN+rVV10", "program": "dft", "energy_above_hull_meV_per_atom": 1, "magnetic_order": "none"}, "notes_on_the_results": {"notes": ["The second strongest line, at 3031 cm⁻¹, is 89% as strong as the strongest, so a small error could make them change places.", "The Born charges, as means over directions and each element's atoms, are 2.43 for Ca, 0.63 for H, 3.11 for As and −1.45 for O. A line's dipole needn't follow from the mean Born charges, since their principal values run from 0.23 to 1.49 for H and from −2.22 to −0.87 for O.", "The remaining notes are on the crystal's structure and ground state.", "Learned potentials relaxed some other structures of this formula and put them higher, and DFT didn't calculate them, so one may still be lower."]}, "run_times": {"this_property": ["r²SCAN+rVV10 finite-difference Γ-point phonons with their ground state (26 atoms, 40 k-points): 3.3 min on 16 vCPUs (AMD EPYC).", "r²SCAN DFPT permittivity and Born charges with their ground state (26 atoms, 40 k-points, further k-points of its own for the field's response): 18 s on 16 vCPUs (AMD EPYC).", "Together these used 58 vCPU-minutes."]}}